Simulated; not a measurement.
{"property": "migration barrier of a dopant or an impurity", "host": "In2O3", "host_structure": "bixbyite", "guest": "Ru", "defect": "interstitial Ru", "charge": 2, "unpaired_electrons": 0, "choice_of_charge": "A rough first look in r²SCAN tried the charges +4, +3, +2 and +1, and set aside +1, for which it had no lowest form that held its carriers. This one was taken as the lowest of the rest over part of the gap. It needn't be the stable one at a given Fermi level.", "definition": "The highest point of the lowest path that was found on which the guest can travel without end in at least one direction, counted from the defect's lowest form (a form is a relaxed local minimum), at a fixed charge and spin. As for diffusion in equilibrium, the path needn't pass through that form, though a guest that starts there has to get out of it first. The guest may take a host atom's site while that atom stays beside it (within 3.3 Å for the lowest form, unless the path has a lower one, and about 4.7 Å on the way, or 0.3 Å more in the larger cell). It leaves out the energy to form the defect, and any trapping at others.", "method": "Plane-wave PAW DFT in our DFT code, on the host's r²SCAN lattice, with the supercell fixed and all atoms free. Forms were relaxed from many starts and joined by climbing-image elastic bands, in r²SCAN at 420 eV, in 80 sites with one mean-value k-point. The search then went on from its low forms and hops in 320 sites with one mean-value k-point. In all it took 339 relaxations and 208 bands in r²SCAN. r²SCAN's barrier is from single points on the deciding structures, at 520 eV with 2×2×2 k-points. HSE06's adds to each of those the change from r²SCAN to HSE06 in the 80-site cell, where both relaxed the forms and the bands. HSE06 had no search of its own. The barrier has no spin polarisation. Single points at 420 eV, with the searches' k-points, then tested the lowest form and the highest saddle against r²SCAN's triplet and, if that lay under 2.5 eV above, against a start with opposite spins. Warnings about magnetism can come from those. A charged cell has a uniform background, and no correction, which would nearly cancel in a barrier. There is no zero-point, thermal, spin–orbit or added dispersion term.", "known_errors": "Against measured barriers of interstitials, r²SCAN missed 13 in covalent semiconductors, mostly silicon, by 0.11 eV on average (at worst 0.75 too low); 5 of H, Li and He in TiO₂, SnO₂ and In₂O₃ by 0.42 eV on average (at worst 1.15 too low); and 10 loosely measured ones, most in nitrides, by 0.43 eV on average (at worst 1.15 too low). HSE06 did about as well. None was of a halogen or in HfO₂, ZrO₂ or Al₂O₃, and a measured barrier can include trapping or be along a harder direction. The search can miss a lower form or path. A second one, with other random starts and twice the effort, moved 3 of 97 barriers by over 0.1 eV. VASP, on the same structures, came within 0.02 eV of 18 r²SCAN barriers of closed-shell defects in hosts with a gap, on average, and 0.11 at worst.", "doubts": ["Some of these results are doubtful; see the notes after them."], "migration_barrier_eV": {"r2SCAN": 2.8, "HSE06": 2.89}, "r2SCAN_barrier_is_for_travel": "in all three dimensions", "directions": {"about": "These are r²SCAN's as relaxed, and those by extent count from form A. Directions and planes are in the conventional cell, and stand for their equivalents, which together may span more dimensions than one path does. All but the lowest had a lighter search, and so are upper bounds.", "r2SCAN_barriers_by_extent_of_travel_eV": {"in all three dimensions": 2.79}}, "path": {"about": "Structures and energies here are r²SCAN's as relaxed, before the final single points, and energies count from form A. A letter stands for all of a form's copies by symmetry, and a hop may be taken either way. Up to five of the lowest forms are listed, with those on the path. Other atoms than those named may lie well off their sites.", "forms": {"A": {"r2SCAN_energy_eV": 0.0, "is": "Ru between the sites. Nearest to the guest are 6 O at 2.14 to 2.27 Å and 3 In at 2.60 to 2.68 Å."}, "B": {"r2SCAN_energy_eV": 0.32, "is": "Ru between the sites. Nearest to the guest are 6 O at 2.16 to 2.17 Å."}, "C": {"r2SCAN_energy_eV": 1.53, "is": "Ru on a site of In, with a displaced In atom 2.4 Å from it. Nearest to the guest are 3 O at 2.03 to 2.04 Å, 3 O at 2.35 Å and 1 In at 2.44 Å."}, "D": {"r2SCAN_energy_eV": 1.82, "is": "Ru on a site of In, with a displaced In atom 2.5 Å from it. Nearest to the guest are 5 O at 1.99 to 2.29 Å and 1 O at 2.49 Å."}, "E": {"r2SCAN_energy_eV": 1.83, "is": "Ru between the sites. Nearest to the guest are 6 O at 2.08 to 2.22 Å and 1 In at 2.44 Å."}}, "hops": [{"hop": 1, "between": ["E", "A"], "largest_moves": "Ru by 2.4 Å", "r2SCAN_energies_along_it_eV": [1.83, 1.96, 2.11, 2.79, 2.12, 0.35, 0.0], "is_the_highest": true, "its_moments_or_occupations_change_on_the_way": true}], "a_sequence_of_hops_that_repeats": [1, 1], "at_the_highest_saddle": "Nearest to the guest are 3 O at 1.77 to 1.98 Å."}, "other_spins_with_energies_over_this_lowest_form": [{"unpaired_electrons": 2, "lowest_form_eV": {"r2SCAN": 0.7}, "top_of_its_path_eV": {"r2SCAN": 2.16}}, {"unpaired_electrons": 4, "lowest_form_eV": {"r2SCAN_in_the_smaller_cell": 1.39}, "top_of_its_path_eV": {"r2SCAN_in_the_smaller_cell": 2.59}}], "r2SCAN_as_relaxed_by_sites_in_the_supercell_eV": {"80": 2.68, "320": 2.79, "80, for the larger cell's form and saddle": 2.69}, "structures": {"about": "The cells are the host's r²SCAN ones. The atoms are those within 4.5 Å of the guest, in Å from it, as r²SCAN relaxed them. The saddle needn't lie beside the lowest form.", "space_group": "Ia-3 (206)", "conventional_cell_ang": [[10.157, 0.0, 0.0], [0.0, 10.157, 0.0], [0.0, 0.0, 10.157]], "supercell_ang": [[-10.157, 10.157, 10.157], [10.157, -10.157, 10.157], [10.157, 10.157, -10.157]], "lowest_form": ["Ru 0.00 0.00 0.00", "O -2.13 0.13 -0.15", "O 0.15 -2.13 -0.13", "O 0.13 0.15 2.13", "O 0.07 2.25 0.27", "O -0.27 0.07 -2.25", "O 2.25 -0.27 -0.07", "In -1.50 -1.50 1.50", "In 1.78 1.44 1.38", "In 1.44 -1.38 -1.79", "In -1.38 1.79 -1.44", "O -0.25 -2.63 2.71", "O -2.63 -2.71 0.25", "O -2.71 -0.25 2.63", "O 2.87 2.50 -0.16", "O 2.50 0.16 -2.88", "O 0.16 2.88 -2.50", "In -1.24 -3.44 -1.32", "In 1.32 -1.23 3.44", "In -3.44 1.32 1.24", "O 0.14 -2.69 -2.89", "O 2.89 0.14 2.69", "O -2.69 2.89 -0.14", "In 0.97 -3.80 1.26", "In -3.80 -1.26 -0.97", "In -1.26 0.97 3.80", "In 3.82 0.97 -1.31", "In 0.97 1.31 -3.82", "In 1.31 3.82 -0.97", "In 3.82 -1.24 1.25", "In -1.24 -1.25 -3.82", "In -1.25 3.82 1.24", "O 2.48 -2.64 2.20", "O -2.64 -2.20 -2.48", "O -2.20 2.48 2.64"], "highest_saddle": ["Ru 0.00 0.00 0.00", "O -0.94 -1.28 -0.78", "O 1.66 1.04 -0.20", "O 0.03 1.03 1.69", "In -2.22 -0.45 1.17", "In 0.94 -0.57 -2.37", "In 0.78 -2.63 0.71", "O 2.06 -1.77 -0.96", "O -0.72 -1.78 2.19", "In 0.79 2.80 0.73", "O -0.56 1.01 -2.92", "O -3.05 0.57 -0.49", "O 2.17 -1.40 1.88", "In 0.73 -0.42 3.23", "In 3.31 -0.41 0.36", "O -0.60 3.32 -0.90", "In -2.11 2.13 -1.85", "O -0.32 -1.81 -3.43", "O -3.04 1.09 2.32", "In -1.58 -3.05 -2.04", "O -0.28 -3.99 -0.50", "O 2.27 0.69 -3.26", "In 2.94 2.24 -1.87", "In -1.49 2.22 3.24", "O -0.73 3.76 1.91", "O 2.20 3.80 -0.54", "O -3.60 -1.78 1.91"]}, "notes_on_the_results": {"doubts": ["At the highest saddle the closed shell isn't the lowest electronic state. With opposite spins free to part, and no net moment, a single point is lower in r²SCAN by 0.24 eV; in HSE06, on r²SCAN's structure in the smaller cell, by 0.24 eV; in HSE06, at its own highest saddle in the smaller cell, by 0.28 eV. In r²SCAN a state with two unpaired electrons is 0.36 eV lower than the closed shell. The barrier as calculated is the closed shell's, and so may be too high.", "If the spin changes on the way, to 2 unpaired electrons, the barrier in r²SCAN could be as low as 2.16 eV. The crossing between the spins wasn't calculated."]}, "warnings_in_any_run_including_those_set_aside": {"cutoff_below_recommended": "The cutoff of 420 eV is below the recommended 500 eV.", "changed_orbitals": "An atom's p, d or f electrons moved to other orbitals or atoms between two SCF runs.", "neb_electronic_states": "The barrier may be based on energies from two different electronic states.", "neb_end_point": "The last end point is at least 2.739 eV higher than another geometry on the same side of the energy maximum, so the barrier from this end point is underestimated.", "barrier_in_doubt": "The path is highest at an end point, so it has no barrier, to the accuracy of force_tolerance.", "changed_spin": "The magnetic moment of an atom or the cell changed by 0.3 Bohr magnetons between two SCF runs.", "lost_moment": "An atom or the cell lost its initial magnetic moment.", "changed_order": "The magnetic order differs from the initial order or from that of an earlier SCF run.", "gap_may_close": "The band gap may be spurious or overestimated because this calculation uses exact exchange with too few k-points."}, "run_times": ["a first look at one charge, with several r²SCAN relaxations side by side, in our DFT code (81 atoms): 644 s on 16 vCPUs (AMD EPYC).", "a stretch of the search, which is many r²SCAN relaxations and elastic bands, in our DFT code, 10 runs (81 atoms): 1,848 to 7,311 s each on 16 vCPUs (AMD EPYC, Intel Xeon).", "r²SCAN single point, in our DFT code, 12 runs (81 atoms): 12 to 53 s each on 16 vCPUs (AMD EPYC, Intel Xeon).", "a stretch of the search, which is many r²SCAN relaxations and elastic bands, in our DFT code, 5 runs (321 atoms): 2,931 to 8,840 s each on 32 vCPUs (AMD EPYC, Intel Xeon).", "r²SCAN single point, at the higher cutoff and on the finer mesh, in our DFT code, 2 runs (321 atoms): 646 to 852 s each on 16 vCPUs (AMD EPYC).", "relaxations in r²SCAN and then in HSE06, in our DFT code, 2 runs (81 atoms): 77 to 395 s each on 16 vCPUs (AMD EPYC).", "elastic bands in r²SCAN and then in HSE06, with their ends' relaxations, in our DFT code, 3 runs (81 atoms): 914 to 1,617 s each on 16 vCPUs (AMD EPYC).", "HSE06 single point, in our DFT code, 2 runs (81 atoms): 101 to 191 s each on 16 vCPUs (AMD EPYC).", "r²SCAN single points that test a closed shell against spin-polarised states, in our DFT code (321 atoms): 912 s on 32 vCPUs (AMD EPYC).", "r²SCAN and HSE06 single points that test a closed shell against spin-polarised states, in our DFT code, 2 runs (81 atoms): 472 to 526 s each on 16 vCPUs (AMD EPYC).", "r²SCAN single point, at the higher cutoff and on the finer mesh, in our DFT code, 3 runs (321 atoms): 813 to 1,174 s each on 32 vCPUs (AMD EPYC)."]}